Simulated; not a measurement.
{"formula": "CdTe", "space_group": "F-43m", "property": "a dopant's or impurity's charge states, levels and formation energy", "of": {"defect": "interstitial Co"}, "series": ["Guests between the atoms in CdTe (F-43m)", "Co between the atoms in different crystals"], "results": {"r²SCAN+rVV10": {"method": {"name": "r²SCAN+rVV10 supercell at one k-point, searched from several starting structures in PBEsol, corrected for its size, and set against HSE06's band edges, with the energies of the states that are stable or nearly so from a larger supercell of 128 atoms", "program": "VASP 6.6.1 for the supercells and the alignment of the band edges, and our DFT code for the host's permittivities, gap in HSE06 and competing phases, with our own scripts for the search, the relaxations and the size correction", "known_error": "As it's run here, against 10 measured levels of interstitials (all in Si or Ge), this method was 0.08 eV off on average, or 7% of the gap (18% at worst), where guessing mid-gap is 27% off. Any that it didn't find in the gap (2) count as at its edge. That passed our mark. The tests of the method as it's run here weren't blind: the calculation, and our rules for which values count, were refined after results on those cases had been seen, though nothing was fitted to them. Formation energies were checked only for 8 interstitial 3d metals in Si, and were 0.43 eV (16%) from measured ones on average, and mostly too low.", "formation_energies": "They are VASP's, all lowered by 0.06 eV, which is our DFT code's difference from it on single points at a charge of +1, each with its own elements. That is because VASP's PAW files here are lighter."}, "values": {"host_band_gap_in_HSE06_eV": 1.57, "stable_charges": [2, 1, 0], "further_charges_may_be_stable": true, "transition_levels": [{"charges": "+2/+1", "above_valence_band_eV": 0.38, "below_conduction_band_eV": 1.2}, {"charges": "+1/0", "above_valence_band_eV": null, "below_conduction_band_eV": null}], "formation_energy_with_fermi_level_at_valence_band_top_eV": {"+2": 0.55, "+1": 0.92, "0": null}, "formation_energy_with_fermi_level_in_mid_gap_eV": 1.71, "growth_for_these_energies": {"favours_the_defect": "most", "chemical_potentials_from_elements_at_0_K_eV": {"Co": 0.0}, "in_equilibrium_with": ["elemental Co"]}, "unpaired_electrons": {"+2": 3, "+1": 2}, "capture_of_a_carrier": {"charge_before": 2, "captures": "electron", "zero_phonon_line_eV": 1.2, "relaxation_energy_eV": 0.29, "mean_phonon_energy_meV": 12, "huang_rhys_factor": 25.2, "classical_barrier_to_nonradiative_capture_eV": 0.71, "emission_peak_if_radiative_eV": 0.91, "emission_width_at_300_K_eV": 0.29}}, "bader_charges": {"method": "Bader's partition of r²SCAN+rVV10's density in our DFT code, on VASP's structures and spins, in units of e. They are usually much smaller than formal charges.", "by_the_cell's_charge": {"+2": {"guest": 0.64, "nearest_neighbours": [{"element": "Te", "count": 4, "mean_charge": -0.65, "in_the_perfect_crystal": -0.61}]}, "+1": {"guest": 0.38, "nearest_neighbours": [{"element": "Cd", "count": 3, "mean_charge": 0.59, "in_the_perfect_crystal": 0.61}, {"element": "Te", "count": 3, "mean_charge": -0.63, "in_the_perfect_crystal": -0.61}]}}}, "second_code": {"method": "Our DFT code repeated the stable states in r²SCAN+rVV10 as single points on VASP's structures and spins, with its own PAW files and its own energies of the elements. It then searched each for a lower electronic state, with the spin free and the atoms held. The structures, the band edges, any change in a larger supercell and any hydrogen-like estimate are taken from the first calculation, so those aren't checked.", "levels_above_valence_band": {"(+2/+1)": {"VASP_eV": 0.38, "dft_eV": 0.39, "difference_as_percent_of_the_gap": 0.7}}, "formation_energy_from_the_elements_in_mid_gap": {"VASP_eV": 1.77, "dft_eV": 1.71, "difference_as_percent": -3.5}, "search_by_charge": {"+2": "It found no state more than 0.05 eV lower.", "+1": "It found no state more than 0.05 eV lower."}}}, "HSE06": {"method": {"name": "HSE06 supercell at one k-point, with the atoms relaxed from where r²SCAN+rVV10 left them after a search in PBEsol, and also from where the other hybrid did, and corrected for its size, with r²SCAN+rVV10's changes of energy in a larger supercell of 128 atoms", "program": "Our DFT code, after the semilocal runs in VASP 6.6.1, with our own scripts for the search, the relaxations and the size correction", "known_error": "As it's run here, against 9 measured levels of interstitials (all in Si or Ge), this method was 0.13 eV off on average, or 12% of the gap (28% at worst), where guessing mid-gap is 26% off. Any that it didn't find in the gap (2) count as at its edge. That missed our pass mark, since it lacked over a fifth of the levels. It gave no value for 1 more. The tests of the method as it's run here weren't blind: the calculation, and our rules for which values count, were refined after results on those cases had been seen, though nothing was fitted to them."}, "values": {"host_band_gap_eV": 1.58, "stable_charges": [2, 1, 0], "further_charges_may_be_stable": true, "transition_levels": [{"charges": "+2/+1", "above_valence_band_eV": 0.47, "below_conduction_band_eV": 1.11}, {"charges": "+1/0", "above_valence_band_eV": null, "below_conduction_band_eV": null}], "capture_of_a_carrier": {"charge_before": 2, "captures": "electron", "zero_phonon_line_eV": 1.11, "relaxation_energy_eV": 0.27, "mean_phonon_energy_meV": 14, "huang_rhys_factor": 20.0, "classical_barrier_to_nonradiative_capture_eV": 0.64, "emission_peak_if_radiative_eV": 0.83, "emission_width_at_300_K_eV": 0.28}}}, "DD-RSH-CAM": {"method": {"name": "DD-RSH-CAM supercell at one k-point, with the atoms relaxed from where r²SCAN+rVV10 left them after a search in PBEsol, and also from where the other hybrid did, and corrected for its size, with r²SCAN+rVV10's changes of energy in a larger supercell of 128 atoms", "program": "Our DFT code, after the semilocal runs in VASP 6.6.1, with our own scripts for the search, the relaxations and the size correction", "known_error": "As it's run here, against 9 measured levels of interstitials (all in Si or Ge), this method was 0.23 eV off on average, or 20% of the gap (54% at worst), and mostly too high, where guessing mid-gap is 26% off. Any that it didn't find in the gap (2) count as at its edge. That missed our pass mark, since it lacked over a fifth of the levels. It gave no value for 1 more. The tests of the method as it's run here weren't blind: the calculation, and our rules for which values count, were refined after results on those cases had been seen, though nothing was fitted to them."}, "values": {"host_band_gap_eV": 1.96, "stable_charges": [2, 1, 0], "further_charges_may_be_stable": true, "transition_levels": [{"charges": "+2/+1", "above_valence_band_eV": 1.61, "below_conduction_band_eV": 0.35}, {"charges": "+1/0", "above_valence_band_eV": null, "below_conduction_band_eV": null}], "capture_of_a_carrier": {"charge_before": 1, "captures": "hole", "zero_phonon_line_eV": 1.61, "relaxation_energy_eV": 0.64, "mean_phonon_energy_meV": 11, "huang_rhys_factor": 59.4, "classical_barrier_to_nonradiative_capture_eV": 0.37, "emission_peak_if_radiative_eV": 0.97, "emission_width_at_300_K_eV": 0.43}}}}, "agreement": "The functionals r²SCAN+rVV10, HSE06 and DD-RSH-CAM agree that this defect can turn positive (a donor level), and that it is stable at a charge of +2, +1 and 0. A level counts here however deep it is, and needn't dope the crystal. Further charges may be stable in each. The one level that can be compared is (+2/+1): r²SCAN+rVV10, HSE06 and DD-RSH-CAM put it 24%, 30% and 82% of the way up their gaps, and differ by 58% of the gap. Levels that aren't settled in r²SCAN+rVV10, HSE06 and DD-RSH-CAM are left out of this comparison, and may differ more. These results aren't independent: the hybrids start from r²SCAN+rVV10's structures and spins, or from each other's, and try no other charge, and r²SCAN+rVV10 takes HSE06's band edges.", "formation_energy_from_the_elements_in_mid_gap": {"about": "The guest comes from its element at 0 K, and any atom that it replaces returns to its own, so no compound limits their chemical potentials. The Fermi level is in the middle of HSE06's gap, and each method has its own lowest charge there. The elements have r²SCAN's structures and magnetic orders in each method, but for weak moments and moves worth under 0.05 eV, and any change that r²SCAN found in a larger supercell is added in each. Unless it's noted otherwise, the r²SCAN and rev-vdW-DF2 values are VASP's, shifted by our DFT code's difference from it on single points in r²SCAN. The HSE06 value comes from the same code and supercells as its levels, with no dispersion forces. The rev-vdW-DF2 value comes from single points in VASP on r²SCAN's structures and spins, at each charge within 0.5 eV of the lowest in r²SCAN. HSE06's and rev-vdW-DF2's formation energies haven't been checked against measurements.", "r²SCAN+rVV10": {"program": "VASP, shifted towards our DFT code", "charge": 1, "energy_eV": 1.71}, "HSE06": {"no_value": "It isn't settled in this method."}, "rev-vdW-DF2": {"program": "VASP, shifted towards our DFT code", "charge": 1, "energy_eV": 2.27}, "agreement": {"on_the_sign": "they agree", "spread_eV": 0.56, "spread_as_percent_of_the_mean_size": 28}}, "explaining_quantities": {"about": "These are for the first supercell, and the charges that came out stable, except those whose energy is only an estimate. Each functional relaxes from the last one's structure, and stops once it's predicted to gain under 8 meV more (16 in r²SCAN, after its first step), so distances may be a few hundredths of an Å off its own minimum, or still the last one's. One k-point can split bonds that should be equal, by as much as 6% for a soft centre in a narrow gap, and so a splitting of that size doesn't show a real distortion. A guest's move off its site may be false too. Orbitals are Kohn–Sham ones at the supercell's one k-point, which misses the band edges, and count from that functional's own valence-band top with no correction for the cell's charge, so they aren't transition levels. The nearest atoms needn't all be bonded.", "host_band_edges_on_r²SCAN+rVV10's_structure_with_the_mean_potentials_aligned": {"r²SCAN+rVV10": {"valence_band_top_eV": 0.0, "conduction_band_bottom_eV": 1.17}, "HSE06": {"valence_band_top_eV": -0.25, "conduction_band_bottom_eV": 1.32}}, "host_static_permittivity_in_r²SCAN_principal_values": [10.4, 10.4, 10.4], "r²SCAN+rVV10": {"moments_and_shares": "within VASP's atomic spheres", "by_charge": {"+2": {"nearest_atoms_Å": {"Te": [2.69, 2.7, 2.73, 2.75], "Cd": [3.36]}, "largest_move_of_a_host_atom_Å": 0.21, "the_cell's_moment_μB": 3, "moment_on_the_guest_μB": 2.36, "highest_filled_orbital": {"eV": -0.1, "percent_on_the_guest": 1}, "lowest_empty_orbital": {"eV": 0.8, "percent_on_the_guest": 80}}, "+1": {"nearest_atoms_Å": {"Te": [2.65, 2.66, 2.7], "Cd": [2.87, 2.87, 2.9]}, "largest_move_of_a_host_atom_Å": 0.14, "the_cell's_moment_μB": 2, "moment_on_the_guest_μB": 1.93, "highest_filled_orbital": {"eV": 0.06, "percent_on_the_guest": 58}, "lowest_empty_orbital": {"eV": 1.94, "percent_on_the_guest": 68}}}}, "HSE06": {"moments_and_shares": "Hirshfeld's and Voronoi's, in our DFT code", "by_charge": {"+2": {"nearest_atoms_Å": {"Te": [2.7, 2.71, 2.74, 2.75], "Cd": [3.38]}, "largest_move_of_a_host_atom_Å": 0.21, "the_cell's_moment_μB": 3, "moment_on_the_guest_μB": 2.57, "highest_filled_orbital": {"eV": -0.14, "percent_on_the_guest": 0}, "lowest_empty_orbital": {"eV": 1.79, "percent_on_the_guest": 67}}, "+1": {"nearest_atoms_Å": {"Te": [2.68, 2.68, 2.68], "Cd": [2.95, 2.96, 2.96]}, "largest_move_of_a_host_atom_Å": 0.14, "the_cell's_moment_μB": 2, "moment_on_the_guest_μB": 1.96, "highest_filled_orbital": {"eV": -0.09, "percent_on_the_guest": 10}, "lowest_empty_orbital": {"eV": 2.48, "percent_on_the_guest": 4}}}}, "DD-RSH-CAM": {"moments_and_shares": "Hirshfeld's and Voronoi's, in our DFT code", "by_charge": {"+2": {"nearest_atoms_Å": {"Te": [2.75, 2.76, 2.78, 2.79], "Cd": [3.38, 3.39, 3.4, 3.42, 3.42]}, "largest_move_of_a_host_atom_Å": 0.22, "the_cell's_moment_μB": 3, "moment_on_the_guest_μB": 2.84, "highest_filled_orbital": {"eV": -0.16, "percent_on_the_guest": 0}, "lowest_empty_orbital": {"eV": 2.54, "percent_on_the_guest": 20}}, "+1": {"nearest_atoms_Å": {"Te": [2.71, 2.72, 2.72], "Cd": [3.02, 3.03, 3.03]}, "largest_move_of_a_host_atom_Å": 0.15, "the_cell's_moment_μB": 2, "moment_on_the_guest_μB": 2.0, "highest_filled_orbital": {"eV": -0.12, "percent_on_the_guest": 2}, "lowest_empty_orbital": {"eV": 2.86, "percent_on_the_guest": 5}}}}}, "structure": {"host": {"relaxed_in": "r²SCAN+rVV10", "relaxed_by": "our DFT code", "cell": {"a": 6.517}, "sites": [["Cd", "4a", 0, 0, 0], ["Te", "4c", 0.25, 0.25, 0.25]], "starting_structure": "a measured one from the Crystallography Open Database"}, "defect_in_r²SCAN+rVV10": {"supercell_vectors_Å": [[9.775, 0.0, -9.775], [0.0, 9.775, -9.775], [9.775, 9.775, 0.0]], "the_16_nearest_atoms_from_the_guest_by_charge_Å": {"+2": [["Te", -1.59, 1.52, 1.56], ["Te", 1.56, 1.52, -1.6], ["Te", 1.54, -1.65, 1.53], ["Te", -1.56, -1.63, -1.56], ["Cd", -0.01, 3.36, -0.02], ["Cd", -0.01, -0.06, 3.37], ["Cd", 3.38, -0.05, -0.02], ["Cd", -3.41, -0.04, -0.01], ["Cd", -0.01, -0.05, -3.41], ["Cd", -0.02, -3.5, -0.01], ["Te", 1.64, 4.83, 1.64], ["Te", -1.67, 4.83, -1.67], ["Te", 1.65, 1.57, 4.88], ["Te", 4.88, 1.57, 1.65], ["Te", -1.68, 1.58, -4.92], ["Te", -4.92, 1.57, -1.68]], "+1": [["Te", -2.27, -0.97, -0.96], ["Te", 0.97, -0.98, 2.27], ["Te", 1.01, 2.3, -1.0], ["Cd", -0.57, 0.63, -2.74], ["Cd", 2.74, 0.63, 0.58], ["Cd", -0.64, -2.76, 0.64], ["Te", -2.3, 2.32, 2.31], ["Cd", -0.66, 3.91, 0.67], ["Cd", -3.92, 0.7, 0.7], ["Cd", -0.68, 0.7, 3.93], ["Te", 1.03, -4.29, -1.02], ["Te", 1.04, -1.05, -4.29], ["Te", 4.3, -1.05, -1.03], ["Cd", 2.66, -2.66, -2.65], ["Te", -2.25, 2.24, -4.26], ["Te", 4.26, 2.25, 2.26]]}}}, "notes": {"on all the methods": ["Charges from +3 to −3 were calculated, in a supercell of 54 atoms whose images lie 13.8 Å apart. There, at one mean-value k-point, away from Γ, VASP relaxed 131 defect structures with PBEsol, and then, with r²SCAN+rVV10, the best at each charge that the defect held. A relaxation stops, often at its first step in the second functional, once it is predicted to gain under 4 meV more in the first or 8 meV in the second (16 after its first step), and that gain is counted. One that runs out of steps may have up to 50 meV left. The size correction (after Kumagai and Oba) uses a static permittivity of 10.4. Of the structures in PBEsol, 72 began from random places, at charges of +2, +1 and 0. An earlier best structure at each such charge was also relaxed further in PBEsol, towards a tolerance of 0.2 meV. Where PBEsol left other forms near the best there, the lowest few were relaxed in r²SCAN+rVV10 too. Last, ten in PBEsol began from the best structure of a nearby charge, which led to a lower state at a charge of 0. That stage, with its finds carried to nearby charges, lowered the first supercell's own state by 0.10 eV at 0. Since the first supercell's size can decide between close structures, one more of them, at a charge of +1, was relaxed in r²SCAN+rVV10 in a larger one too. No clearly lower state came of that.", "Only its likeliest places and some random ones were calculated, so a lower one may have been missed.", "A guest that takes a host atom's site, and leaves that atom between the others, can count as this defect too, but the search often misses such forms. The values aren't compared with those of the two as separate defects, which may cost less.", "Only the nearest neighbours are listed, so longer bonds may be left out.", "Every value leaves out spin–orbit coupling, which in r²SCAN+rVV10 narrows the host's gap by 0.26 eV (22%).", "The host was relaxed with its symmetry kept. On a coarser k-mesh that both codes took, VASP's gap with the supercell's PAW files differs from our DFT code's in HSE06 by −0.092 eV (−5.8%), and in DD-RSH-CAM by −0.060 eV (−3.1%). The conduction-band bottom is set by our DFT code's gap, so depths below it from VASP's cells would change by as much against VASP's own.", "DD-RSH-CAM's share of exact exchange comes from the electronic permittivity in r²SCAN, and wasn't made self-consistent. Fitted to the screening in the random-phase approximation on r²SCAN's bands, its inverse range is 1.14 Å⁻¹.", "The search can still miss a lower structure. In 91 settled defects of a random sample, twelve further random starting structures at each charge that they held lowered the least energy at some Fermi level by over 0.1 eV in 11, in r²SCAN's first supercell. The median of those falls was 0.4 eV (17% of the gap), and the largest 1.9 eV. Counting unstable charges too, 27 of 424 states fell by over 0.1 eV. This record's search had one more round than was tested there, and how often that still misses a structure wasn't measured.", "At a charge of 0, the search's last stage replaced its earlier state, for a gain of under 0.5 eV. That earlier state could still be the lower in a larger supercell or a hybrid.", "These energies rest on one k-point, even in the larger supercell. ", "To scale any error here, 0.1 eV is 6.3% of this crystal's gap in HSE06. The tests and other runs of ours that the methods' notes cite mostly used earlier builds of the programs."], "on r²SCAN+rVV10": ["Aligned by the mean electrostatic potential, HSE06's valence-band top lies 0.25 eV below r²SCAN+rVV10's, and its conduction-band bottom 0.15 eV above r²SCAN+rVV10's, whose gap is 1.17 eV with the supercell's settings. Unless it is said below, a deep level stays put while those edges move, so its depth changes by that edge's shift.", "With r²SCAN+rVV10, VASP also relaxed the states that are stable or nearly so in a larger supercell, of 128 atoms whose images lie 18.4 Å apart, and corrected them likewise. That changed their energies by −0.02 eV at +2, 0.00 eV at +1 and +0.04 eV at 0. Relaxations with four k-points were also run there, but one of them didn't finish, moved the far atoms too or let a carrier into a band, so these energies are the one k-point's. The results include those changes, while the structures and the relaxation that follows a capture are the first cell's. Any other charge takes the change of the nearest one that was repeated. Counting from the valence-band top, the first cell alone gave (+2/+1) at 0.36 eV; (+1/0) not settled.", "The level (+1/0) isn't given: a further electron may well be held like the one before it, but this method can't show how deeply. It isn't known whether the defect can turn negative.", "At a charge of +2, with three unpaired electrons and 88% of the atoms' spin on one Co, it has 4 Te at 2.69 to 2.75 Å. At a charge of +1, with two unpaired electrons and 98% of the atoms' spin on one Co, it has 3 Te at 2.65 to 2.70 Å and 3 Cd at 2.87 to 2.90 Å.", "At a charge of +2 the defect can capture an electron from the conduction-band bottom, which frees 1.20 eV. The atoms then move, by 7.8 amu^½ Å in mass-weighted distance, and give 0.29 eV to phonons, so the emission peaks at 0.91 eV. Of that relaxation, 0.03 eV is the correction for the cell's size, mostly for the ions' polarisation beyond it. The motion and its forces are only those within the cell. By the forces that set off that motion, the phonons' mean energy is 12 meV, and so the Huang–Rhys factor is 25. That makes the band 0.14 eV wide at half its height in the cold, and 0.29 eV at 300 K. The two states' parabolas cross 0.71 eV up, which is the classical barrier to capture without light. Any error in HSE06's gap passes into these energies. Stiff modes rule the phonons' mean energy, so the Huang–Rhys factor is a lower bound. This isn't the light of a transition within Co's own d or f shells, which wasn't calculated. In our tests of an earlier version of this method in GaN, emission peaks were 0.15 to 0.9 eV too low, or 4 to 26% of its gap. This capture's relaxation rests on one k-point in the first supercell, and has no usable check on more. ", "Where Co has a partly filled d or f shell, its levels are less sure, since r²SCAN misplaces such a shell.", "These further numbers aren't settled. By r²SCAN+rVV10's own states, at +3, +2, +1, 0, −1, −2 and −3, (+1/0) lies 0.26 eV inside the conduction band.", "These numbers aren't settled, and are only for information. With the Fermi level at the valence-band top, the formation energy came out at 2.49 eV or less at a charge of 0. A bound isn't a run's energy, but that of the next charge with a weakly bound carrier added.", "With the Fermi level at the valence-band top, the formation energy is 4.69 eV at a charge of −1, 7.24 eV at −2 and 10.32 eV at −3. By these runs those charges are never stable, and in a larger cell the defect may not keep them.", "The chemical potentials rest on energies at 0 K in r²SCAN+rVV10, by our DFT code, of the elements, the host and any competing phases, each relaxed within its symmetry and searched for lower magnetic states in small cells. Those phases were picked from lists of known and predicted crystals by earlier calculations and learned potentials' estimates, so one may have been missed. Unmeasured cells that seem to be only the host with a little of the guest weren't counted."], "on HSE06": ["Our DFT code then relaxed the perfect cell and nine of the defect's structures in HSE06, on the same lattice but without dispersion forces. The perfect cell's atoms hardly moved. The valence-band top is the perfect cell's highest level, moved by HSE06's step from its k-point to the true top, and the gap of 1.6 eV is HSE06's by our DFT code.", "At each structure's end our DFT code searched for a lower electronic state, with the net spin free. The atoms were held in that search, so it can miss a state that is lower only once they have moved. At a charge of −3 it found a state 0.26 eV lower, with a net moment of 2.0 μB, which isn't counted, since a carrier is in a band or a wide orbital there, which gains too much by exchange with itself in so small a cell.", "At a charge of +1 the defect was also relaxed from the structure and spin that it has in DD-RSH-CAM, which gave no clearly lower state that it holds tightly.", "With r²SCAN+rVV10, VASP also relaxed the states that are stable or nearly so in a larger supercell, of 128 atoms whose images lie 18.4 Å apart, and corrected them likewise. That changed their energies by −0.02 eV at +2, 0.00 eV at +1 and +0.04 eV at 0. Relaxations with four k-points were also run there, but one of them didn't finish, moved the far atoms too or let a carrier into a band, so these energies are the one k-point's. HSE06 wasn't run in that cell, and its energies at those charges are given the same changes. Any other charge takes the change of the nearest one that was repeated.", "As the Fermi level rises through the gap, the defect's charge goes from +2 to +1, then 0. (+2/+1) lies 0.47 eV above the valence-band top and 1.11 eV below the conduction-band bottom. (+1/0) isn't settled: at a charge of 0, a further electron may well be held like the one before it, but this method can't show by how much. It isn't known whether the defect can turn negative.", "Counting from the valence-band top, the study from r²SCAN+rVV10's energies, in the same gap, has (+2/+1) at 0.38 eV; (+1/0) not settled.", "At a charge of +2, with three unpaired electrons and 86% of the atoms' spin on one Co, it has 4 Te at 2.70 to 2.75 Å. At a charge of +1, with two unpaired electrons and 97% of the atoms' spin on one Co, it has 3 Te at 2.68 Å and 3 Cd at 2.95 Å.", "The defect's own relaxation in HSE06 gained 0.00 eV at +2, 0.04 eV at +1, 0.03 eV at 0, 0.03 eV at −1, 0.05 eV at −2 and 0.03 eV at −3.", "At a charge of +2 the defect can capture an electron from the conduction-band bottom, which frees 1.11 eV. The atoms then move, by 7.0 amu^½ Å in mass-weighted distance, and give 0.27 eV to phonons, so the emission peaks at 0.83 eV. Of that relaxation, 0.04 eV is the correction for the cell's size, mostly for the ions' polarisation beyond it. The motion and its forces are only those within the cell. By the forces that set off that motion, the phonons' mean energy is 14 meV, and so the Huang–Rhys factor is 20. That makes the band 0.14 eV wide at half its height in the cold, and 0.28 eV at 300 K. The two states' parabolas cross 0.64 eV up, which is the classical barrier to capture without light. Any error in HSE06's gap passes into these energies. Stiff modes rule the phonons' mean energy, so the Huang–Rhys factor is a lower bound. This isn't the light of a transition within Co's own d or f shells, which wasn't calculated. This hybrid's light, as it's calculated here, wasn't checked against measurement. This capture's relaxation rests on one k-point in the first supercell, and has no usable check on more. ", "Where Co has a partly filled d or f shell, its levels are less sure, since its starting structures and spins come from semilocal functionals, and a hybrid too can misplace such a shell.", "These further numbers aren't settled. By HSE06's own states, at +2, +1, 0, −1, −2 and −3, (+1/0) lies 0.62 eV inside the conduction band."], "on DD-RSH-CAM": ["Our DFT code then relaxed the perfect cell and ten of the defect's structures in DD-RSH-CAM, on the same lattice but without dispersion forces. The perfect cell's atoms hardly moved. The valence-band top is the perfect cell's highest level, moved by DD-RSH-CAM's step from its k-point to the true top, and the gap of 2.0 eV is DD-RSH-CAM's by our DFT code. DD-RSH-CAM's share of exact exchange falls from 100% at short range to 13% at long range, which is the inverse of the crystal's electronic permittivity, and is half way between at 0.4 Å.", "At each structure's end our DFT code searched for a lower electronic state, with the net spin free. The atoms were held in that search, so it can miss a state that is lower only once they have moved. At a charge of −3 the state that counts is that search's, with two unpaired electrons, and lies 2.08 eV below the state with no net spin from which the search began, which is part of its gain on relaxing.", "At a charge of +1 the defect was also relaxed from the structure and spin that it has in HSE06, which gave no clearly lower state that it holds tightly.", "With r²SCAN+rVV10, VASP also relaxed the states that are stable or nearly so in a larger supercell, of 128 atoms whose images lie 18.4 Å apart, and corrected them likewise. That changed their energies by −0.02 eV at +2, 0.00 eV at +1 and +0.04 eV at 0. Relaxations with four k-points were also run there, but one of them didn't finish, moved the far atoms too or let a carrier into a band, so these energies are the one k-point's. DD-RSH-CAM wasn't run in that cell, and its energies at those charges are given the same changes. Any other charge takes the change of the nearest one that was repeated.", "As the Fermi level rises through the gap, the defect's charge goes from +2 to +1, then 0. (+2/+1) lies 1.61 eV above the valence-band top and 0.35 eV below the conduction-band bottom. (+1/0) isn't settled: at a charge of 0, a further electron may well be held like the one before it, but this method can't show by how much. It isn't known whether the defect can turn negative.", "Counting from the valence-band top, the study from r²SCAN+rVV10's energies, in HSE06's gap of 1.6 eV, has (+2/+1) at 0.38 eV; (+1/0) not settled. That puts (+2/+1) 1.20 eV below HSE06's conduction-band bottom.", "At a charge of +2, with three unpaired electrons and 95% of the atoms' spin on one Co, it has 4 Te at 2.75 to 2.79 Å. At a charge of +1, with two unpaired electrons and 99% of the atoms' spin on one Co, it has 3 Te at 2.72 Å and 3 Cd at 3.03 Å.", "In DD-RSH-CAM some of the charge is in a band at a charge of −2, so that state is left out.", "The defect's own relaxation in DD-RSH-CAM gained 0.04 eV at +2, 0.09 eV at +1, 0.11 eV at 0, 0.09 eV at −1 and 3.06 eV at −3.", "At a charge of +1 the defect can capture a hole from the valence-band top, which frees 1.61 eV. The atoms then move, by 6.2 amu^½ Å in mass-weighted distance, and give 0.64 eV to phonons, so the emission peaks at 0.97 eV. Of that relaxation, 0.13 eV is the correction for the cell's size, mostly for the ions' polarisation beyond it. The motion and its forces are only those within the cell. By the forces that set off that motion, the phonons' mean energy is 11 meV, and so the Huang–Rhys factor is 59. That makes the band 0.20 eV wide at half its height in the cold, and 0.43 eV at 300 K. The two states' parabolas cross 0.37 eV up, which is the classical barrier to capture without light. Any error in DD-RSH-CAM's gap passes into these energies. Stiff modes rule the phonons' mean energy, so the Huang–Rhys factor is a lower bound. This isn't the light of a transition within Co's own d or f shells, which wasn't calculated. This hybrid's light, as it's calculated here, wasn't checked against measurement. This capture's relaxation rests on one k-point in the first supercell, and has no usable check on more. ", "Where Co has a partly filled d or f shell, its levels are less sure, since its starting structures and spins come from semilocal functionals, and a hybrid too can misplace such a shell.", "These further numbers aren't settled. Another state at a charge of 0 isn't counted, since a carrier has a wide orbital, which in so small a cell gains too much by exchange with itself. If it is counted, then by DD-RSH-CAM's own states, at +2, +1, 0, −1, −2 and −3, (+1/0) lies 0.65 eV inside the conduction band. The energy of so spread an electron depends on the cell. At its one k-point, the perfect crystal's lowest empty level lies 0.98 eV above the conduction-band bottom, and the electron gains up to 0.20 eV by exchange with itself."]}, "run_times": ["HSE06 single point, with a search for lower states, in our DFT code (54 atoms): 19 s on one H200.", "HSE06 relaxation, with a search for lower states, in our DFT code (54 atoms): 11 s on one H200.", "HSE06 band edges of the host in our DFT code (2 atoms): 11 s on 16 vCPUs (AMD EPYC).", "HSE06 relaxation, with a search for lower states, in our DFT code, 10 runs (55 atoms): 2,113 to 6,718 s each on 8 vCPUs (AMD EPYC, Intel Xeon).", "DD-RSH-CAM single point, with a search for lower states, in our DFT code (54 atoms): 24 s on one H100.", "DD-RSH-CAM relaxation, with a search for lower states, in our DFT code (54 atoms): 15 s on one H200.", "DD-RSH-CAM band edges of the host in our DFT code (2 atoms): 12 s on 16 vCPUs (AMD EPYC).", "DD-RSH-CAM relaxation, with a search for lower states, in our DFT code, 12 runs (54 to 55 atoms): 811 to 48,102 s each on 8 vCPUs (AMD EPYC, Intel Xeon).", "HSE06 single point, with a search for lower states, in our DFT code (55 atoms): 1,681 s on 8 vCPUs (AMD EPYC).", "DD-RSH-CAM single point, with a search for lower states, in our DFT code (55 atoms): 2,841 s on 8 vCPUs (AMD EPYC).", "HSE06 single point of a reference in our DFT code (2 atoms): 239 s on 8 vCPUs (AMD EPYC).", "r²SCAN+rVV10 single point, with a search for lower states, in our DFT code, 3 runs (54 to 55 atoms): 105 to 448 s each on 8 vCPUs (AMD EPYC).", "r²SCAN+rVV10 single point of a reference in our DFT code (2 atoms): 22 s on 8 vCPUs (AMD EPYC)."]}